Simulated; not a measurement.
{"formula": "Sr3YRhO6", "space_group": "R-3c", "property": "Bader charges", "method": {"name": "r²SCAN, with Bader's analysis of the density", "program": "our DFT code", "known_error": "In our tests on over 100 crystals, our DFT code's and VASP's mean charges of an element differed by 0.01 e in the median, and by about 0.3 e at most, in perchlorates, where our DFT code's match a calculation with all the electrons."}, "notes": ["A Bader charge is not an oxidation state: in a salt it's usually smaller, and in an alloy it also counts how the atoms share the space.", "Our own script averages the atoms' charges, and gives any maximum of the density on a bond between two like atoms of a non-metal or metalloid to those atoms.", "The remaining notes are on the crystal's structure and ground state.", "In our tests on compounds of Rh, Ir, Pd, Pt or Au with oxygen or a halogen, the gap in r²SCAN was typically 30 to 50% narrower than HSE06's, which may itself be too wide."], "values": {"mean_charges_e": {"Sr": 1.58, "Y": 2.09, "Rh": 1.18, "O": -1.34}, "mean_basin_volumes_Å3": {"Sr": 16.2, "Y": 12.9, "Rh": 11.5, "O": 13.9}}, "structure": {"cell": {"a": 9.774, "c": 11.335}, "sites": [["Sr", "18e", 0.3694, 0, 0.25], ["Y", "6a", 0, 0, 0.25], ["Rh", "6b", 0, 0, 0], ["O", "36f", 0.0225, 0.179, 0.3877]], "relaxed_in": "r²SCAN", "starting_structure": "a calculated one from the Materials Project"}, "ground_state": {"method": "r²SCAN", "program": "our DFT code", "energy_above_hull_meV_per_atom": 0, "magnetic_order": "none"}, "run_times": {"this_property": ["Our DFT code, r²SCAN single point with Bader charges (22 atoms, 128 k-points): 26 s on 4 vCPUs (Intel Xeon)."]}}